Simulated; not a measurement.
{"material": "amorphous Hf₀.₆La₀.₄O₁.₅₄N₀.₁₇ on GaAs", "family": "amorphous insulators on silicon, germanium and other cubic channels", "design": {"channel": "GaAs", "host": "Hf", "guest": "La", "share": 0.4, "nitrogen": 0.1}, "what": "one periodic stack of amorphous Hf₀.₆La₀.₄O₁.₅₄N₀.₁₇ and GaAs(001), with two interfaces", "formula": "Ga48Hf27La18As40N8O81", "method": "A stack is periodic, with two abrupt interfaces on GaAs(001), and has no native oxide, interlayer, hydrogen or fixed charge. Both of the channel's faces end in Ga. The insulator has just enough extra anions to take the electrons of the faces' cut bonds. The insulator was melted and quenched between the faces by the learned potential PET-MAD, with every mass set to 25 u, under restraints that keep the channel whole, its back bonds free of anions, the anions apart and the film unpolarised. Then r²SCAN relaxed it for up to about eight steps at one k-point, with the channel's inner planes held, and lined up the two sides by the potentials at their atoms. The insulator's edges are medians over 6 cells of the glass alone, which PET-MAD quenched and r²SCAN relaxed. They are from PBE0 with 1/ε∞ of exact exchange, in one snapshot of PET-MAD's zero-point and 300 K vibrations. The channel's edges are HSE06's at r²SCAN's lattice, with the valence edge raised as spin–orbit coupling raises r²SCAN's. The code is our DFT code, but for the channel's lattice and spin–orbit shift and the glass's ε∞, which are VASP's.", "check_against_measurements": {"summary": "This method failed its check, against internal photoemission from one group on 12 channels and photoemission from seven groups on silicon. Between channels, a change in the insulator's conduction edge over the channel's valence edge was 0.68 eV off (root mean square), where 0.5 was allowed and predicting no change gives 0.70. A change of insulator was 0.69 eV off for electrons, against 0.64, and 0.87 for holes, against 0.92. Without silica, both were about twice as far off as predicting no change. Against internal photoemission, the conduction edges of insulators other than silica lay 0.5 eV too low on silicon, on average, and 0.5 eV too high on germanium. Barriers for holes were 0.7 eV too high on average, and Al₂O₃'s and HfO₂'s on silicon 0.9 to 2.3 eV too high. Nine of the alloy channels weren't compared, SiGe among them. The channel's gap, which the barrier for electrons subtracts, is unchecked, as are the density, the permittivity and the bonds.", "properties": {}}, "caveats": ["The potential feels no long-range field, and it sets where the ions near the interface end up, and so the interface's dipole. Melting eight pairs again in r²SCAN moved their mean barriers by up to 0.7 eV, and the standard errors leave that out.", "A stack has a gap if r²SCAN gives it over 0.3 eV at its one k-point. The others are averaged in, and the mean is unsound if they are the majority.", "By our own rule, a cell is partly crystallised if its cations' strongest Bragg peak is over half a perfect crystal's. Glassy ones have 0.15 to 0.4 of it, and some lie between.", "The hybrid's gaps of these glasses can miss those of real films by about 2 eV either way. Silica's is 9.9 eV against a measured 8.9 (Afanas'ev and Stesmans, 2000)."], "this_stack": {"electron_barrier_ev": 2.041, "hole_barrier_ev": 1.569, "r2scan_gap_at_one_k_point_ev": 1.732}, "mean_of_all_stacks": {"electron_barrier_ev": 1.958, "hole_barrier_ev": 1.652, "percent_with_a_gap": 90.0}, "partly_crystallised": false, "strongest_bragg_peak_of_the_cations": 0.278, "mean_atom_of_the_channel_faces": {"bonds_to_insulator_anions": 1.875, "bonds_to_insulator_cations": 0.0, "bonds_along_the_face": 0.0, "share_with_under_four_bonds": 0.188}, "largest_force_left_ev_angstrom": 0.098, "quench_ps": 14.1, "structure_from_learned_potential": {"lattice_angstrom": [[11.336, 0.0, 0.0], [0.0, 11.336, 0.0], [0.0, 0.0, 31.891]], "sites_fractional": [["Ga", 0.9737, 0.9594, 0.4444], ["Ga", 0.2732, 0.2719, 0.4508], ["Ga", 0.0116, 0.5419, 0.4432], ["Ga", 0.2391, 0.7467, 0.4446], ["Ga", 0.5505, 0.0235, 0.4451], ["Ga", 0.7344, 0.2352, 0.4213], ["Ga", 0.5021, 0.4622, 0.4529], ["Ga", 0.7575, 0.7607, 0.4445], ["As", 0.1312, 0.3853, 0.4053], ["As", 0.3805, 0.1242, 0.4068], ["As", 0.1252, 0.8748, 0.3968], ["As", 0.3841, 0.6188, 0.4073], ["As", 0.6196, 0.3873, 0.3934], ["As", 0.8943, 0.1207, 0.3991], ["As", 0.6304, 0.8764, 0.3976], ["As", 0.8735, 0.6351, 0.3968], ["Ga", 0.0116, 0.2608, 0.3564], ["Ga", 0.2536, 0.0033, 0.3565], ["Ga", 0.0025, 0.7523, 0.3531], ["Ga", 0.2567, 0.5039, 0.3583], ["Ga", 0.4944, 0.2457, 0.3549], ["Ga", 0.7544, 0.0006, 0.354], ["Ga", 0.4963, 0.7481, 0.3575], ["Ga", 0.7557, 0.5075, 0.3529], ["As", 0.125, 0.125, 0.311], ["As", 0.375, 0.375, 0.311], ["As", 0.125, 0.625, 0.311], ["As", 0.375, 0.875, 0.311], ["As", 0.625, 0.125, 0.311], ["As", 0.875, 0.375, 0.311], ["As", 0.625, 0.625, 0.311], ["As", 0.875, 0.875, 0.311], ["Ga", 0.0, 0.0, 0.2666], ["Ga", 0.25, 0.25, 0.2666], ["Ga", 0.0, 0.5, 0.2666], ["Ga", 0.25, 0.75, 0.2666], ["Ga", 0.5, 0.0, 0.2666], ["Ga", 0.75, 0.25, 0.2666], ["Ga", 0.5, 0.5, 0.2666], ["Ga", 0.75, 0.75, 0.2666], ["As", 0.125, 0.375, 0.2222], ["As", 0.375, 0.125, 0.2222], ["As", 0.125, 0.875, 0.2222], ["As", 0.375, 0.625, 0.2222], ["As", 0.625, 0.375, 0.2222], ["As", 0.875, 0.125, 0.2222], ["As", 0.625, 0.875, 0.2222], ["As", 0.875, 0.625, 0.2222], ["Ga", 0.0, 0.25, 0.1777], ["Ga", 0.25, 0.0, 0.1777], ["Ga", 0.0, 0.75, 0.1777], ["Ga", 0.25, 0.5, 0.1777], ["Ga", 0.5, 0.25, 0.1777], ["Ga", 0.75, 0.0, 0.1777], ["Ga", 0.5, 0.75, 0.1777], ["Ga", 0.75, 0.5, 0.1777], ["As", 0.125, 0.125, 0.1333], ["As", 0.375, 0.375, 0.1333], ["As", 0.125, 0.625, 0.1333], ["As", 0.375, 0.875, 0.1333], ["As", 0.625, 0.125, 0.1333], ["As", 0.875, 0.375, 0.1333], ["As", 0.625, 0.625, 0.1333], ["As", 0.875, 0.875, 0.1333], ["Ga", 0.9953, 0.0011, 0.0885], ["Ga", 0.2527, 0.2505, 0.0881], ["Ga", 0.0007, 0.5001, 0.0867], ["Ga", 0.2483, 0.7467, 0.0884], ["Ga", 0.5014, 0.9998, 0.0894], ["Ga", 0.7529, 0.2481, 0.0889], ["Ga", 0.4968, 0.4971, 0.0882], ["Ga", 0.7577, 0.745, 0.0876], ["As", 0.1219, 0.3645, 0.0415], ["As", 0.3892, 0.1315, 0.041], ["As", 0.1112, 0.8656, 0.0412], ["As", 0.3657, 0.6191, 0.0434], ["As", 0.6211, 0.364, 0.0443], ["As", 0.871, 0.1219, 0.0431], ["As", 0.6311, 0.8778, 0.0481], ["As", 0.8937, 0.6348, 0.0384], ["Ga", 0.0155, 0.2162, 0.9972], ["Ga", 0.2216, 0.0278, 0.0166], ["Ga", 0.9725, 0.8234, 0.9793], ["Ga", 0.2372, 0.4937, 0.9968], ["Ga", 0.5443, 0.2173, 0.9898], ["Ga", 0.7385, 0.0, 0.997], ["Ga", 0.5191, 0.739, 0.0092], ["Ga", 0.7411, 0.5112, 0.0095], ["O", 0.6054, 0.954, 0.6536], ["Hf", 0.4294, 0.6369, 0.6446], ["N", 0.8536, 0.0838, 0.8038], ["O", 0.0737, 0.9452, 0.4907], ["O", 0.7896, 0.2297, 0.7172], ["O", 0.977, 0.3489, 0.6004], ["Hf", 0.0084, 0.7814, 0.5128], ["Hf", 0.6228, 0.2989, 0.7337], ["O", 0.6105, 0.6867, 0.8083], ["O", 0.48, 0.8395, 0.8708], ["O", 0.0176, 0.4334, 0.6954], ["O", 0.3753, 0.007, 0.6578], ["O", 0.3319, 0.8287, 0.482], ["O", 0.91, 0.8939, 0.5583], ["Hf", 0.4565, 0.2414, 0.884], ["O", 0.0809, 0.572, 0.8699], ["Hf", 0.7659, 0.525, 0.5135], ["La", 0.9434, 0.554, 0.9316], ["O", 0.969, 0.2428, 0.9433], ["O", 0.3675, 0.2149, 0.8267], ["O", 0.6208, 0.6642, 0.639], ["Hf", 0.6856, 0.1052, 0.8348], ["La", 0.4958, 0.7694, 0.5265], ["O", 0.0968, 0.7954, 0.8232], ["O", 0.1304, 0.5306, 0.953], ["O", 0.9137, 0.5076, 0.7951], ["O", 0.3426, 0.1534, 0.918], ["O", 0.6515, 0.2755, 0.8593], ["O", 0.9536, 0.039, 0.7138], ["O", 0.723, 0.1085, 0.5527], ["O", 0.3734, 0.381, 0.4737], ["O", 0.6366, 0.4433, 0.6936], ["O", 0.7643, 0.4567, 0.9539], ["N", 0.0068, 0.7709, 0.9233], ["Hf", 0.6563, 0.8004, 0.6832], ["O", 0.3818, 0.0261, 0.7484], ["Hf", 0.5045, 0.0279, 0.7026], ["O", 0.906, 0.1125, 0.6271], ["O", 0.5705, 0.5762, 0.8787], ["O", 0.7071, 0.3061, 0.6148], ["Hf", 0.842, 0.2341, 0.5851], ["O", 0.1438, 0.3437, 0.877], ["Hf", 0.6349, 0.2622, 0.5177], ["O", 0.0935, 0.6758, 0.4666], ["La", 0.8739, 0.5585, 0.7257], ["O", 0.5268, 0.0807, 0.8705], ["O", 0.8882, 0.6609, 0.5286], ["O", 0.6602, 0.9397, 0.7306], ["Hf", 0.0381, 0.4829, 0.636], ["O", 0.0361, 0.7048, 0.7242], ["O", 0.6708, 0.8446, 0.5631], ["O", 0.8409, 0.5361, 0.6482], ["O", 0.1499, 0.7799, 0.5489], ["N", 0.633, 0.0959, 0.9668], ["La", 0.3315, 0.3557, 0.6809], ["O", 0.0458, 0.8952, 0.6389], ["O", 0.4961, 0.2283, 0.5526], ["Hf", 0.0279, 0.4391, 0.8362], ["Hf", 0.7934, 0.0672, 0.7454], ["Hf", 0.6719, 0.4721, 0.6326], ["O", 0.679, 0.6616, 0.4816], ["O", 0.3535, 0.78, 0.8003], ["Hf", 0.9811, 0.9531, 0.8095], ["O", 0.8805, 0.8742, 0.7603], ["O", 0.5242, 0.1945, 0.6902], ["La", 0.832, 0.7078, 0.6002], ["La", 0.7655, 0.2458, 0.9276], ["O", 0.7765, 0.0597, 0.8883], ["Hf", 0.4554, 0.6838, 0.8465], ["Hf", 0.2331, 0.9105, 0.6408], ["La", 0.3944, 0.4232, 0.5549], ["O", 0.1846, 0.0186, 0.5909], ["O", 0.5895, 0.9511, 0.4948], ["Hf", 0.7522, 0.9473, 0.5249], ["O", 0.8313, 0.8343, 0.8418], ["La", 0.5273, 0.5829, 0.7447], ["O", 0.6359, 0.1555, 0.7721], ["Hf", 0.9824, 0.8597, 0.7], ["La", 0.5317, 0.0491, 0.5958], ["La", 0.4612, 0.954, 0.9297], ["La", 0.3963, 0.9756, 0.8228], ["Hf", 0.717, 0.8199, 0.7906], ["O", 0.1772, 0.4441, 0.7951], ["N", 0.5975, 0.4324, 0.5005], ["O", 0.1343, 0.1075, 0.9784], ["O", 0.9805, 0.1504, 0.5499], ["La", 0.7165, 0.4773, 0.8383], ["O", 0.3809, 0.4104, 0.8688], ["O", 0.709, 0.7042, 0.7351], ["O", 0.3352, 0.4506, 0.9523], ["N", 0.2166, 0.4807, 0.625], ["La", 0.9885, 0.2268, 0.6859], ["O", 0.2032, 0.209, 0.4977], ["Hf", 0.3413, 0.3804, 0.8042], ["O", 0.9265, 0.4617, 0.4834], ["O", 0.1288, 0.032, 0.7886], ["La", 0.53, 0.5206, 0.9439], ["O", 0.2838, 0.7466, 0.6304], ["O", 0.2906, 0.6546, 0.8812], ["O", 0.392, 0.6307, 0.5718], ["O", 0.3938, 0.5542, 0.8009], ["O", 0.5432, 0.3074, 0.9384], ["O", 0.6291, 0.6234, 0.9947], ["O", 0.0123, 0.9851, 0.8728], ["O", 0.4373, 0.3597, 0.7502], ["La", 0.2534, 0.9942, 0.5197], ["O", 0.4873, 0.467, 0.6233], ["Hf", 0.2032, 0.6283, 0.5815], ["O", 0.032, 0.634, 0.6043], ["Hf", 0.236, 0.4853, 0.9004], ["N", 0.8532, 0.8733, 0.4731], ["O", 0.6192, 0.9485, 0.8116], ["O", 0.6666, 0.4315, 0.7735], ["O", 0.7973, 0.33, 0.5314], ["O", 0.2492, 0.9265, 0.891], ["Hf", 0.0064, 0.0126, 0.5903], ["Hf", 0.2123, 0.0587, 0.7348], ["Hf", 0.8711, 0.9108, 0.8988], ["O", 0.1969, 0.4947, 0.5382], ["O", 0.4852, 0.7557, 0.6931], ["O", 0.8365, 0.8046, 0.6692], ["O", 0.6428, 0.1653, 0.4627], ["O", 0.1741, 0.9115, 0.7025], ["N", 0.8428, 0.9137, 0.9631], ["N", 0.1889, 0.2053, 0.702], ["Hf", 0.152, 0.784, 0.8825], ["O", 0.7181, 0.5446, 0.5721], ["O", 0.4125, 0.9281, 0.5621], ["La", 0.2002, 0.6707, 0.7768], ["La", 0.0602, 0.3409, 0.5254], ["La", 0.1429, 0.1392, 0.905], ["O", 0.4634, 0.7728, 0.9575], ["O", 0.3711, 0.5524, 0.695], ["O", 0.8885, 0.4161, 0.8755]]}, "structure_after_r2scan": {"lattice_angstrom": [[11.336, 0.0, 0.0], [0.0, 11.336, 0.0], [0.0, 0.0, 31.891]], "sites_fractional": [["Ga", 0.9721, 0.9594, 0.4449], ["Ga", 0.2715, 0.2711, 0.4514], ["Ga", 0.0109, 0.54, 0.4439], ["Ga", 0.2378, 0.7459, 0.4446], ["Ga", 0.548, 0.023, 0.4451], ["Ga", 0.7324, 0.2372, 0.4225], ["Ga", 0.5003, 0.4607, 0.4535], ["Ga", 0.7543, 0.76, 0.4454], ["As", 0.1299, 0.3845, 0.4056], ["As", 0.3788, 0.1241, 0.4069], ["As", 0.1232, 0.8748, 0.3972], ["As", 0.3825, 0.6176, 0.4075], ["As", 0.6183, 0.3879, 0.3935], ["As", 0.891, 0.121, 0.4], ["As", 0.6284, 0.876, 0.3978], ["As", 0.8723, 0.6344, 0.3977], ["Ga", 0.0102, 0.26, 0.3568], ["Ga", 0.2526, 0.0026, 0.3568], ["Ga", 0.0015, 0.7513, 0.3535], ["Ga", 0.2558, 0.5031, 0.3584], ["Ga", 0.4943, 0.2451, 0.3552], ["Ga", 0.753, 0.9997, 0.3543], ["Ga", 0.4949, 0.7467, 0.3576], ["Ga", 0.756, 0.5074, 0.3532], ["As", 0.125, 0.125, 0.311], ["As", 0.375, 0.375, 0.311], ["As", 0.125, 0.625, 0.311], ["As", 0.375, 0.875, 0.311], ["As", 0.625, 0.125, 0.311], ["As", 0.875, 0.375, 0.311], ["As", 0.625, 0.625, 0.311], ["As", 0.875, 0.875, 0.311], ["Ga", 0.0, 0.0, 0.2666], ["Ga", 0.25, 0.25, 0.2666], ["Ga", 0.0, 0.5, 0.2666], ["Ga", 0.25, 0.75, 0.2666], ["Ga", 0.5, 0.0, 0.2666], ["Ga", 0.75, 0.25, 0.2666], ["Ga", 0.5, 0.5, 0.2666], ["Ga", 0.75, 0.75, 0.2666], ["As", 0.125, 0.375, 0.2222], ["As", 0.375, 0.125, 0.2222], ["As", 0.125, 0.875, 0.2222], ["As", 0.375, 0.625, 0.2222], ["As", 0.625, 0.375, 0.2222], ["As", 0.875, 0.125, 0.2222], ["As", 0.625, 0.875, 0.2222], ["As", 0.875, 0.625, 0.2222], ["Ga", 0.0, 0.25, 0.1777], ["Ga", 0.25, 0.0, 0.1777], ["Ga", 0.0, 0.75, 0.1777], ["Ga", 0.25, 0.5, 0.1777], ["Ga", 0.5, 0.25, 0.1777], ["Ga", 0.75, 0.0, 0.1777], ["Ga", 0.5, 0.75, 0.1777], ["Ga", 0.75, 0.5, 0.1777], ["As", 0.125, 0.125, 0.1333], ["As", 0.375, 0.375, 0.1333], ["As", 0.125, 0.625, 0.1333], ["As", 0.375, 0.875, 0.1333], ["As", 0.625, 0.125, 0.1333], ["As", 0.875, 0.375, 0.1333], ["As", 0.625, 0.625, 0.1333], ["As", 0.875, 0.875, 0.1333], ["Ga", 0.9954, 0.0009, 0.0885], ["Ga", 0.2497, 0.2527, 0.0884], ["Ga", 0.9986, 0.5027, 0.0866], ["Ga", 0.2454, 0.7492, 0.0884], ["Ga", 0.4984, 0.0025, 0.0897], ["Ga", 0.751, 0.2496, 0.0892], ["Ga", 0.4948, 0.499, 0.0884], ["Ga", 0.7557, 0.7471, 0.0879], ["As", 0.1177, 0.3663, 0.0427], ["As", 0.3852, 0.1346, 0.042], ["As", 0.1074, 0.8648, 0.0407], ["As", 0.361, 0.6193, 0.0445], ["As", 0.6193, 0.3669, 0.0451], ["As", 0.8665, 0.12, 0.0445], ["As", 0.6279, 0.8801, 0.0494], ["As", 0.8913, 0.6398, 0.0386], ["Ga", 0.0082, 0.2192, 0.9992], ["Ga", 0.2163, 0.0306, 0.018], ["Ga", 0.9604, 0.819, 0.9799], ["Ga", 0.2312, 0.4954, 0.9977], ["Ga", 0.538, 0.2227, 0.9912], ["Ga", 0.7319, 0.0022, 0.9976], ["Ga", 0.5121, 0.7426, 0.0111], ["Ga", 0.7352, 0.518, 0.01], ["O", 0.6015, 0.9576, 0.655], ["Hf", 0.4277, 0.6384, 0.6443], ["N", 0.8422, 0.0809, 0.8053], ["O", 0.0717, 0.9451, 0.4912], ["O", 0.7862, 0.2328, 0.7193], ["O", 0.9738, 0.3485, 0.6005], ["Hf", 0.0056, 0.7801, 0.5121], ["Hf", 0.618, 0.3011, 0.7338], ["O", 0.5972, 0.6932, 0.8087], ["O", 0.4664, 0.8421, 0.8718], ["O", 0.0129, 0.4361, 0.6953], ["O", 0.3692, 0.006, 0.6581], ["O", 0.3306, 0.8264, 0.4822], ["O", 0.9066, 0.8936, 0.5585], ["Hf", 0.4488, 0.2455, 0.8847], ["O", 0.0756, 0.5728, 0.8694], ["Hf", 0.764, 0.5242, 0.5142], ["La", 0.9367, 0.5521, 0.9315], ["O", 0.9587, 0.2512, 0.9463], ["O", 0.359, 0.2175, 0.8277], ["O", 0.6191, 0.6665, 0.6398], ["Hf", 0.6744, 0.107, 0.8354], ["La", 0.4959, 0.7667, 0.5256], ["O", 0.085, 0.7974, 0.8247], ["O", 0.1233, 0.5303, 0.9544], ["O", 0.906, 0.5091, 0.7958], ["O", 0.3342, 0.1587, 0.9196], ["O", 0.6403, 0.2782, 0.8609], ["O", 0.9509, 0.041, 0.7162], ["O", 0.721, 0.1086, 0.5521], ["O", 0.3721, 0.3794, 0.4738], ["O", 0.6432, 0.4484, 0.6952], ["O", 0.756, 0.463, 0.9547], ["N", 0.0003, 0.7705, 0.9244], ["Hf", 0.6508, 0.8027, 0.6839], ["O", 0.3731, 0.0283, 0.7485], ["Hf", 0.4959, 0.0312, 0.7026], ["O", 0.9034, 0.1119, 0.6269], ["O", 0.5605, 0.5804, 0.8795], ["O", 0.7102, 0.307, 0.6172], ["Hf", 0.8393, 0.2335, 0.5851], ["O", 0.1326, 0.3452, 0.879], ["Hf", 0.631, 0.262, 0.5177], ["O", 0.0923, 0.6746, 0.4668], ["La", 0.8636, 0.5589, 0.7249], ["O", 0.516, 0.0836, 0.8717], ["O", 0.8855, 0.6609, 0.5285], ["O", 0.6519, 0.9422, 0.7321], ["Hf", 0.0341, 0.4835, 0.6356], ["O", 0.026, 0.7083, 0.726], ["O", 0.6675, 0.8482, 0.5639], ["O", 0.8393, 0.5391, 0.6484], ["O", 0.1444, 0.7805, 0.5496], ["N", 0.6279, 0.1021, 0.9691], ["La", 0.3251, 0.3564, 0.6794], ["O", 0.0398, 0.8964, 0.6394], ["O", 0.4955, 0.2297, 0.5542], ["Hf", 0.0201, 0.4393, 0.8364], ["Hf", 0.7868, 0.0689, 0.7464], ["Hf", 0.6705, 0.4727, 0.6329], ["O", 0.6751, 0.6631, 0.4831], ["O", 0.3378, 0.7824, 0.802], ["Hf", 0.9757, 0.9535, 0.8104], ["O", 0.8739, 0.8766, 0.7616], ["O", 0.5179, 0.198, 0.6911], ["La", 0.8291, 0.7095, 0.6006], ["La", 0.7572, 0.25, 0.9275], ["O", 0.7652, 0.0608, 0.8895], ["Hf", 0.4447, 0.6872, 0.8465], ["Hf", 0.2274, 0.9089, 0.6413], ["La", 0.3913, 0.423, 0.5547], ["O", 0.1817, 0.0171, 0.5914], ["O", 0.5897, 0.9515, 0.4947], ["Hf", 0.7513, 0.9472, 0.5248], ["O", 0.8183, 0.8332, 0.8437], ["La", 0.5203, 0.584, 0.7451], ["O", 0.6305, 0.1599, 0.7733], ["Hf", 0.9757, 0.8626, 0.7006], ["La", 0.5336, 0.0428, 0.5947], ["La", 0.4483, 0.9574, 0.9301], ["La", 0.3844, 0.9797, 0.8229], ["Hf", 0.707, 0.8245, 0.7913], ["O", 0.1688, 0.4404, 0.7958], ["N", 0.5931, 0.4338, 0.5018], ["O", 0.1279, 0.113, 0.9811], ["O", 0.9779, 0.1503, 0.5497], ["La", 0.7085, 0.482, 0.8387], ["O", 0.3712, 0.4126, 0.8697], ["O", 0.7013, 0.7072, 0.7362], ["O", 0.3288, 0.4532, 0.9535], ["N", 0.2132, 0.4788, 0.6246], ["La", 0.9812, 0.2294, 0.6858], ["O", 0.2049, 0.2085, 0.499], ["Hf", 0.3343, 0.3821, 0.8037], ["O", 0.9251, 0.4605, 0.484], ["O", 0.1228, 0.0337, 0.7899], ["La", 0.522, 0.5253, 0.9445], ["O", 0.2796, 0.7455, 0.6309], ["O", 0.2832, 0.6568, 0.8837], ["O", 0.3901, 0.6314, 0.5719], ["O", 0.3842, 0.5558, 0.8017], ["O", 0.534, 0.3111, 0.9403], ["O", 0.6218, 0.6284, 0.9959], ["O", 0.0011, 0.9891, 0.8736], ["O", 0.4308, 0.3626, 0.7503], ["La", 0.2522, 0.9929, 0.5198], ["O", 0.4876, 0.4676, 0.6239], ["Hf", 0.2007, 0.6289, 0.5812], ["O", 0.0311, 0.6361, 0.6053], ["Hf", 0.2285, 0.4868, 0.9011], ["N", 0.8528, 0.8715, 0.4735], ["O", 0.6064, 0.9508, 0.8129], ["O", 0.654, 0.4321, 0.7755], ["O", 0.7919, 0.3314, 0.5318], ["O", 0.2373, 0.9296, 0.8932], ["Hf", 0.0038, 0.0118, 0.5901], ["Hf", 0.2029, 0.0581, 0.7349], ["Hf", 0.8603, 0.9134, 0.8991], ["O", 0.1954, 0.4954, 0.538], ["O", 0.4799, 0.7575, 0.693], ["O", 0.8305, 0.8068, 0.6701], ["O", 0.6356, 0.1676, 0.4626], ["O", 0.1678, 0.9096, 0.7031], ["N", 0.8324, 0.9112, 0.9642], ["N", 0.1819, 0.205, 0.7023], ["Hf", 0.1445, 0.7847, 0.8836], ["O", 0.7174, 0.5447, 0.5729], ["O", 0.4109, 0.925, 0.5616], ["La", 0.1856, 0.6715, 0.7768], ["La", 0.0578, 0.3378, 0.5249], ["La", 0.1352, 0.1418, 0.9068], ["O", 0.4514, 0.7804, 0.9608], ["O", 0.369, 0.5532, 0.6944], ["O", 0.8798, 0.4169, 0.8758]]}, "definitions": "The barrier for holes is the channel's valence edge less the insulator's, and that for electrons is the insulator's conduction edge less the channel's. By our own rule, the glass's valence edge passes over one filled level for every 20 anions, which in oxides usually puts it 0.2 to 0.7 eV under the highest, and with nitrogen can put it further. Its conduction edge passes over up to as many empty levels that are spread over fewer than ten atoms.", "run_times": ["r²SCAN and HSE06 on the channel's crystal in our DFT code (8 atoms): 46 s on 16 vCPUs (Intel Xeon).", "melt, quench and vibrations of the glass with PET-MAD, 6 runs (95 atoms): 2,082 to 2,188 s each on 4 vCPUs (AMD EPYC).", "r²SCAN relaxation of the glass in our DFT code, 6 runs (95 atoms): 188 to 1,425 s each on 16 vCPUs (AMD EPYC, Intel Xeon).", "levels of the glass in our DFT code, once with HSE06 and twice with dielectric-dependent PBE0, 6 runs (95 atoms): 432 to 1,003 s each on 16 vCPUs (AMD EPYC, Intel Xeon).", "melt and quench of the insulator on the channel with PET-MAD, 10 runs (222 atoms): 527 to 1,521 s each on 16 vCPUs (AMD EPYC, Intel Xeon).", "r²SCAN relaxation of the stack in our DFT code, 10 runs (222 atoms): 292 to 665 s each on 16 vCPUs (AMD EPYC, Intel Xeon)."]}